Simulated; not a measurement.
{"formula": "NbNi2Rh", "space_group": "Pmmn", "property": "electric field gradients and quadrupole couplings", "method": {"name": "r²SCAN", "program": "our DFT code", "known_error": "In our tests on 74 crystals, 83 quadrupole couplings of various elements lay typically 10% from the measured ones, and within 25% four times in five, though small ones can be far off."}, "notes": ["The gradients are for atoms at rest. Vzz is the tensor's principal value of largest size. A coupling is the size of eQVzz/h, for the isotope's tabulated quadrupole moment Q (Stone, IAEA, INDC(NDS)-0833, 2021).", "The gradient at Ni is less sure than the known error says. In our repeats of gradients over 0.3 × 10²¹ V/m² that passed our other checks, our DFT code's and VASP's sizes differed by over a quarter at 17 of 48 sites of Ni and 12 of 44 of Ir, against 4% of all others."], "caution": "Some of these results are doubtful; see the notes after them.", "structure": {"origin_choice": 2, "cell": {"a": 4.244, "b": 5.26, "c": 4.618}, "sites": [["Nb", "2a", 0.25, 0.25, 0.1638], ["Ni", "4e", 0.25, 0.0013, 0.6578], ["Rh", "2b", 0.25, 0.75, 0.1806]], "relaxed_in": "r²SCAN", "starting_structure": "a calculated one, made by putting other elements into a structure from the Materials Project or the Crystallography Open Database and relaxing it with the learned potential PET-OMat"}, "values": {"sites": {"Nb": {"Vzz_1e21_V_per_m2": 2.97, "asymmetry": 0.05, "Vzz_axis": "along b (towards a neighbouring Rh)", "isotope": "93Nb", "quadrupole_coupling_size_MHz": 23.0, "highest_NQR_line_MHz": 3.83}, "Ni": {"Vzz_1e21_V_per_m2": -0.54, "asymmetry": 0.35, "isotope": "61Ni", "quadrupole_coupling_size_MHz": 2.11, "highest_NQR_line_MHz": 1.08}, "Rh": {"Vzz_1e21_V_per_m2": 8.95, "asymmetry": 0.16}}}, "ground_state": {"method": "r²SCAN", "program": "our DFT code", "energy_above_hull_meV_per_atom": 4, "magnetic_order": "none"}, "notes_on_the_results": {"notes": ["By Löwdin's projections, Nb's d orbitals hold 4.32 electrons, and dxy + dx²−y² − (dxz + dyz)/2 − dz² is +0.11, with z along the axis of Vzz. These counts move charge from anions to cations, so they compare only between sites with like neighbours, and to about 0.03 electron. A positive imbalance makes Vzz more positive, but uneven p orbitals, which aren't counted, often outweigh it.", "At Ni and Rh, a coarser mesh of k-points may change the gradient by up to a quarter, or by 0.04 × 10²¹ V/m² where it is small."]}, "run_times": {"this_property": ["Our DFT code, r²SCAN single point with electric field gradients, 2 runs (8 atoms): 16 s (1,760 k-points) and 27 s (3,696 k-points) on 16 vCPUs (AMD EPYC).", "Our DFT code, r²SCAN single point (8 atoms, 864 k-points): 34 s on 4 vCPUs (AMD EPYC).", "Together these used 14 vCPU-minutes."]}}